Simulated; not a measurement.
{"formula": "ScCoRu", "space_group": "Imma", "property": "Mössbauer parameters", "of": {"nucleus": "99Ru"}, "method": {"name": "r²SCAN", "program": "dft", "known_error": "In our tests its isomer shifts missed 11 measured ones by 0.06 mm/s on average, of a range of 1.9."}, "notes": ["The parameters are for atoms at rest. Velocities are for the γ ray of 89.4 keV. The coupling is eQVzz, for the excited level's tabulated quadrupole moment Q of +231 mb (Stone, IAEA, INDC(NDS)-0833, 2021).", "The hyperfine field rests on the calculated magnetic order, leaves out its orbital and dipolar parts, which can be as large, and isn't given as a value. In our tests on two oxides, with parallel spins, it was 0.9 and 2.9 times the measured one.", "The isomer shift is against Ru metal, from the density at the nucleus by a straight line that is fitted to the measured shifts of 11 sites. Four of those are complex ions, which we calculated in salts of our own choice. We haven't compared this nucleus's calculated couplings with measured ones.", "The gradients are those of the magnetic state, whose order, uneven filling of the orbitals or slight distortion can give a site a gradient or an asymmetry that the structure's symmetry forbids.", "Where the asymmetry is near 1, the signs and Vzz's axis say little.", "The remaining notes are on the crystal's structure and ground state.", "r²SCAN puts the magnetic metals Cr, Fe and Co too low in energy beside many of their compounds, so one that has been made can seem unstable, most of all where that element is among its competing phases.", "r²SCAN can give a metal moments that are too large, or that the real one lacks, and can choose the wrong order."], "caution": "The crystal's structure or ground state is in some doubt; see the notes after the results.", "structure": {"cell": {"a": 5.078, "b": 5.096, "c": 6.979}, "sites": [["Sc", "4e", 0, 0.25, 0.6285], ["Co", "4c", 0.25, 0.25, 0.25], ["Ru", "4a", 0, 0, 0]], "relaxed_in": "r²SCAN", "starting_structure": "a calculated one, made by putting other elements into a structure from the Materials Project or the Crystallography Open Database and relaxing it with the learned potential PET-OMat"}, "values": {"sites": {"Ru": {"isomer_shift_mm_per_s": 0.24, "quadrupole_coupling_mm_per_s": -0.16, "Vzz_1e21_V_per_m2": -2.02, "asymmetry": 0.95, "Vzz_axis": "at 34° to its shortest bond (to Co)", "contact_hyperfine_field_T": null}}}, "ground_state": {"method": "r²SCAN", "program": "dft", "energy_above_hull_meV_per_atom": 31, "magnetic_order": "antiferromagnetic", "kind_of_order_is_decided_in_this_method": false}, "notes_on_the_results": {"notes": ["At Ru the calculation gives a contact hyperfine field of zero.", "By Löwdin's projections, Ru's d orbitals hold 7.46 electrons, and dxy + dx²−y² − (dxz + dyz)/2 − dz² is +0.22, with z along the axis of Vzz. These counts move charge from anions to cations, so they compare only between sites with like neighbours, and to about 0.03 electron. A positive imbalance makes Vzz more positive, but uneven p orbitals, which aren't counted, often outweigh it.", "The remaining notes are on the crystal's structure and ground state.", "The magnetic order is undecided, since the lowest states are too close to rank with confidence."]}, "run_times": {"this_property": ["r²SCAN single point with electric field gradients, 2 runs (6 atoms, spin-polarised): 86 s (2,025 k-points) and 2.8 min (16×16×16 k-mesh) on 16 vCPUs.", "r²SCAN single point (6 atoms, 960 k-points, spin-polarised): 2.3 min on 16 vCPUs (AMD EPYC).", "Together these used 1.7 vCPU-hours."]}}